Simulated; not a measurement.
{"material": "amorphous Er₀.₅Mg₀.₅O₀.₉₁N₀.₂₃ on monolayer WSe₂", "family": "amorphous insulators on monolayer channels", "design": {"channel": "WSe2", "host": "Er", "guest": "Mg", "share": 0.5, "nitrogen": 0.2}, "what": "one periodic stack of amorphous Er₀.₅Mg₀.₅O₀.₉₁N₀.₂₃ and monolayer WSe₂, with two interfaces", "formula": "Er31Mg31W12H8N15O59Se24", "method": "A stack is periodic, with one perfect trigonal prismatic sheet of 12 formula units between the two faces of a film of the insulator. The film was melted and quenched alone by the learned potential PET-MAD, with every mass set to 25 u, and four hydrogens on each face, which extra anions balance (two H₂O in an oxide). Restraints kept it within 21 Å, the anions apart, and each hydrogen on an anion near its face. That potential, with D3's dispersion, laid the sheet on the film and set the stack's height. Then r²SCAN+rVV10 relaxed its atoms for up to about eight steps at Γ, and r²SCAN at one other k-point lined up the sheet and the film's middle by the potentials at their atoms. The insulator's edges are medians over 6 cells of the glass alone, which PET-MAD quenched and r²SCAN relaxed. They are from PBE0 with 1/ε∞ of exact exchange, in one snapshot of PET-MAD's zero-point and 300 K vibrations. The sheet is cut from the 2H crystal, as r²SCAN+rVV10 relaxes that. Its edges are the free sheet's in HSE06, each moved as spin–orbit coupling moves r²SCAN's. The code is our DFT code, but for the crystal, the spin–orbit shifts and the glass's ε∞, which are VASP's.", "check_against_measurements": {"summary": "This method failed its check, against 20 barriers for holes by photoemission on MoS₂ and WS₂ of one or more layers. A change of insulator was 1.31 eV off (root mean square), where 0.5 was allowed and predicting no change gives 1.28. The values were 1.0 eV off, and the worst, one each of TiO₂ and ZnO, 2.5 eV. Three changes of channel on silica were 0.95 eV off, against 0.57. Six conduction edges by internal photoemission were from 0.4 eV too low to 1.4 eV too high. These figures are from before hydrogen was tethered to the anions in the melt. The channel's gap, which the barrier for electrons subtracts, is unchecked, as are the density, the permittivity and the bonds.", "properties": {}}, "known_limit": "Where our DFT code holds a lanthanide's 4f shell in the core, it uses pslibrary's PAW files with an added f projector. That projector was set by agreement with VASP, so a repeat in VASP isn't wholly independent.", "caveats": ["The barriers rest on the dipoles of the film's faces, which the potential and the assumed amount of hydrogen set, and the standard errors leave that out. The potential feels no long-range field, and nothing keeps a film unpolarised. So a stack's barriers are for the film's middle, between faces whose own can differ by 2 eV. An insulator that is grown on a sheet may meet it quite differently, and its screening of the sheet's gap isn't included.", "A stack has a gap if r²SCAN gives it over 0.3 eV at its one k-point. The others are averaged in, and the mean is unsound if they are the majority.", "The learned potential treated Er as Y. DFT has Er with its 4f shell in the core, so the edges leave out any 4f levels.", "By our own rule, a cell is partly crystallised if its cations' strongest Bragg peak is over half a perfect crystal's. Glassy ones have 0.15 to 0.4 of it, and some lie between.", "The hybrid's gaps of these glasses can miss those of real films by about 2 eV either way. Silica's is 9.9 eV against a measured 8.9 (Afanas'ev and Stesmans, 2000).", "The quick quench leaves defects in some films, such as molecules of water, or silicon with under four anions."], "this_stack": {"electron_barrier_ev": 2.278, "hole_barrier_ev": -0.172, "r2scan_gap_at_one_k_point_ev": 0.692}, "mean_of_all_stacks": {"electron_barrier_ev": 2.204, "hole_barrier_ev": -0.1, "percent_with_a_gap": 87.5}, "partly_crystallised": false, "strongest_bragg_peak_of_the_cations": 0.348, "closest_pair_across_without_hydrogen": {"atoms": "Se–O", "angstrom": 2.93}, "hydrogens_on_no_anion": 0, "oxygens_with_two_or_more_hydrogens": 0, "quench_ps": 15.0, "structure_from_learned_potential": {"lattice_angstrom": [[11.424, 0.0, 0.0], [-5.712, 9.894, 0.0], [0.0, 0.0, 25.925]], "sites_fractional": [["W", 0.1661, 0.6505, 0.0422], ["Se", 0.8314, 0.3151, 0.978], ["Se", 0.8312, 0.3137, 0.1055], ["W", 0.3333, 0.9815, 0.0429], ["Se", 0.9989, 0.6485, 0.9782], ["Se", 0.9997, 0.6477, 0.1075], ["W", 0.1671, 0.15, 0.0433], ["Se", 0.8295, 0.8109, 0.9809], ["Se", 0.8325, 0.8152, 0.108], ["W", 0.3355, 0.483, 0.0434], ["Se", 0.9989, 0.1469, 0.9786], ["Se", 0.999, 0.1486, 0.1062], ["W", 0.4991, 0.8154, 0.0432], ["Se", 0.1681, 0.4823, 0.9782], ["Se", 0.1669, 0.4832, 0.1048], ["W", 0.5002, 0.3152, 0.0443], ["Se", 0.1645, 0.9809, 0.9795], ["Se", 0.166, 0.9816, 0.1064], ["W", 0.6641, 0.6461, 0.0448], ["Se", 0.3356, 0.3169, 0.9805], ["Se", 0.3327, 0.3154, 0.1082], ["W", 0.8311, 0.9808, 0.0431], ["Se", 0.5014, 0.6498, 0.9794], ["Se", 0.4984, 0.6491, 0.1085], ["W", 0.6647, 0.1465, 0.0425], ["Se", 0.3338, 0.8162, 0.9783], ["Se", 0.3316, 0.8149, 0.1071], ["W", 0.8329, 0.4828, 0.0429], ["Se", 0.4989, 0.1491, 0.9789], ["Se", 0.4991, 0.1468, 0.1074], ["W", 0.9981, 0.8128, 0.0436], ["Se", 0.6645, 0.4814, 0.9798], ["Se", 0.6669, 0.4807, 0.1089], ["W", 0.9986, 0.3145, 0.0415], ["Se", 0.6666, 0.981, 0.9785], ["Se", 0.6654, 0.9818, 0.1075], ["O", 0.3655, 0.2852, 0.5734], ["O", 0.3504, 0.7401, 0.4639], ["Er", 0.9483, 0.5514, 0.8223], ["Er", 0.5007, 0.9084, 0.7596], ["O", 0.2473, 0.9619, 0.638], ["Er", 0.7968, 0.6593, 0.306], ["O", 0.3166, 0.4631, 0.4968], ["Mg", 0.8214, 0.0138, 0.5636], ["Mg", 0.5539, 0.8977, 0.5831], ["O", 0.1632, 0.6678, 0.5504], ["Mg", 0.735, 0.6893, 0.4469], ["Er", 0.7451, 0.9579, 0.6792], ["Er", 0.2267, 0.3788, 0.8479], ["O", 0.9749, 0.0755, 0.5198], ["Er", 0.3309, 0.1286, 0.4126], ["Mg", 0.3732, 0.0954, 0.6911], ["O", 0.5674, 0.4742, 0.7474], ["O", 0.7267, 0.143, 0.2978], ["O", 0.8134, 0.5952, 0.8677], ["O", 0.3371, 0.9466, 0.7399], ["O", 0.4525, 0.3525, 0.3987], ["Mg", 0.589, 0.7459, 0.3483], ["O", 0.1432, 0.077, 0.4463], ["N", 0.0284, 0.6924, 0.7592], ["N", 0.9029, 0.0293, 0.3806], ["Er", 0.4312, 0.5182, 0.4244], ["O", 0.5808, 0.5617, 0.5819], ["Er", 0.1551, 0.269, 0.5355], ["O", 0.301, 0.3609, 0.2597], ["N", 0.3867, 0.6004, 0.3552], ["O", 0.9937, 0.736, 0.2492], ["O", 0.7035, 0.3027, 0.5642], ["Mg", 0.5751, 0.6483, 0.7457], ["Er", 0.5917, 0.0778, 0.3621], ["Er", 0.8675, 0.1007, 0.4537], ["O", 0.0439, 0.3127, 0.7067], ["N", 0.7924, 0.3921, 0.7762], ["O", 0.6688, 0.6349, 0.3753], ["Er", 0.1844, 0.92, 0.3074], ["O", 0.468, 0.1987, 0.4886], ["Mg", 0.8657, 0.7815, 0.8596], ["O", 0.9221, 0.7959, 0.4633], ["O", 0.1889, 0.9107, 0.527], ["Mg", 0.0894, 0.0289, 0.6448], ["O", 0.2214, 0.0371, 0.2342], ["Mg", 0.9025, 0.4395, 0.5807], ["O", 0.5544, 0.2414, 0.3367], ["N", 0.0241, 0.5646, 0.436], ["O", 0.0344, 0.9028, 0.8107], ["O", 0.1676, 0.655, 0.6607], ["O", 0.684, 0.7341, 0.6869], ["O", 0.2739, 0.1918, 0.6999], ["O", 0.6989, 0.8513, 0.6003], ["Mg", 0.5077, 0.6911, 0.6414], ["Er", 0.8873, 0.7841, 0.7413], ["O", 0.159, 0.6862, 0.3219], ["Er", 0.3231, 0.7517, 0.3816], ["O", 0.4609, 0.2626, 0.8152], ["Er", 0.9445, 0.3722, 0.3888], ["Er", 0.1516, 0.525, 0.4903], ["O", 0.5764, 0.6829, 0.4728], ["O", 0.8913, 0.4128, 0.2245], ["Er", 0.6738, 0.396, 0.4009], ["Er", 0.7783, 0.7104, 0.6107], ["Mg", 0.035, 0.5857, 0.2591], ["Er", 0.4334, 0.3384, 0.3119], ["O", 0.7119, 0.5133, 0.4721], ["O", 0.861, 0.6389, 0.6736], ["Mg", 0.9202, 0.6255, 0.4861], ["O", 0.0554, 0.3073, 0.4452], ["Mg", 0.3924, 0.312, 0.7548], ["Er", 0.2337, 0.5146, 0.7288], ["O", 0.5555, 0.2238, 0.6702], ["Er", 0.0141, 0.3381, 0.1979], ["Er", 0.5873, 0.4027, 0.54], ["Mg", 0.2252, 0.575, 0.6033], ["Mg", 0.4723, 0.608, 0.5362], ["O", 0.3507, 0.9619, 0.3697], ["N", 0.7335, 0.2269, 0.4224], ["N", 0.8414, 0.4897, 0.3376], ["Er", 0.6154, 0.4843, 0.8325], ["O", 0.0534, 0.3109, 0.334], ["O", 0.8863, 0.6028, 0.5628], ["Mg", 0.3203, 0.8419, 0.6703], ["O", 0.4236, 0.6782, 0.7662], ["Mg", 0.037, 0.9441, 0.5101], ["Mg", 0.3054, 0.3252, 0.6405], ["O", 0.994, 0.162, 0.8076], ["O", 0.4618, 0.9891, 0.5548], ["Mg", 0.6992, 0.2149, 0.632], ["O", 0.9656, 0.9876, 0.7043], ["Mg", 0.0087, 0.6512, 0.3716], ["O", 0.1562, 0.5263, 0.23], ["Mg", 0.9951, 0.2775, 0.6326], ["O", 0.8912, 0.9495, 0.8873], ["Er", 0.6323, 0.1504, 0.5029], ["O", 0.4425, 0.5115, 0.8581], ["Mg", 0.17, 0.17, 0.2587], ["Er", 0.869, 0.0736, 0.3018], ["Mg", 0.9933, 0.9246, 0.4033], ["O", 0.2258, 0.1883, 0.8727], ["Er", 0.3449, 0.0858, 0.5636], ["N", 0.5157, 0.8764, 0.6722], ["Er", 0.2304, 0.4794, 0.2969], ["N", 0.2206, 0.1309, 0.3357], ["O", 0.3371, 0.51, 0.6579], ["N", 0.0648, 0.3969, 0.5663], ["Mg", 0.5564, 0.8392, 0.4618], ["Er", 0.0827, 0.766, 0.5957], ["O", 0.4122, 0.7054, 0.5775], ["N", 0.7114, 0.7491, 0.805], ["O", 0.7285, 0.0511, 0.7553], ["O", 0.7208, 0.8275, 0.2878], ["O", 0.8623, 0.3935, 0.6573], ["Er", 0.7023, 0.4175, 0.7055], ["Mg", 0.1705, 0.8723, 0.7789], ["Mg", 0.098, 0.1804, 0.7358], ["Er", 0.8965, 0.27, 0.7662], ["Mg", 0.5059, 0.6971, 0.8387], ["Er", 0.7249, 0.3382, 0.2755], ["O", 0.2577, 0.3577, 0.7693], ["N", 0.1029, 0.47, 0.8134], ["O", 0.9954, 0.8067, 0.3503], ["O", 0.0033, 0.1631, 0.2363], ["O", 0.556, 0.8769, 0.3857], ["O", 0.1169, 0.2001, 0.6176], ["Mg", 0.1018, 0.1961, 0.3826], ["N", 0.6297, 0.4726, 0.2633], ["Er", 0.7675, 0.9664, 0.8306], ["N", 0.6862, 0.9916, 0.5065], ["Mg", 0.3117, 0.8258, 0.5205], ["O", 0.9812, 0.8881, 0.5915], ["N", 0.5466, 0.8895, 0.8469], ["Mg", 0.9906, 0.5788, 0.6951], ["Mg", 0.0526, 0.0537, 0.8491], ["O", 0.8057, 0.1234, 0.6223], ["H", 0.6784, 0.8063, 0.2543], ["H", 0.5934, 0.4841, 0.2287], ["H", 0.2155, 0.0092, 0.1987], ["H", 0.9867, 0.7569, 0.2138], ["H", 0.1675, 0.5731, 0.8173], ["H", 0.5137, 0.9219, 0.8773], ["H", 0.2553, 0.1807, 0.9067], ["H", 0.3895, 0.2141, 0.8401]]}, "structure_after_r2scan": {"lattice_angstrom": [[11.424, 0.0, 0.0], [-5.712, 9.894, 0.0], [0.0, 0.0, 25.925]], "sites_fractional": [["W", 0.1989, 0.5857, 0.044], ["Se", 0.8655, 0.2499, 0.98], ["Se", 0.8643, 0.2507, 0.1068], ["W", 0.3665, 0.918, 0.0445], ["Se", 0.0327, 0.5857, 0.979], ["Se", 0.0327, 0.5844, 0.1089], ["W", 0.199, 0.0851, 0.0454], ["Se", 0.8655, 0.7526, 0.981], ["Se", 0.8666, 0.7514, 0.1093], ["W", 0.3681, 0.4194, 0.0452], ["Se", 0.0315, 0.0824, 0.9807], ["Se", 0.0333, 0.085, 0.1101], ["W", 0.5333, 0.7514, 0.0449], ["Se", 0.2008, 0.4182, 0.9801], ["Se", 0.1998, 0.4195, 0.1085], ["W", 0.5356, 0.2517, 0.0454], ["Se", 0.1995, 0.9191, 0.9803], ["Se", 0.1994, 0.9173, 0.1089], ["W", 0.6993, 0.5839, 0.0451], ["Se", 0.3692, 0.2523, 0.9821], ["Se", 0.3677, 0.2521, 0.1098], ["W", 0.866, 0.9193, 0.0454], ["Se", 0.5341, 0.5851, 0.9804], ["Se", 0.5337, 0.5852, 0.1099], ["W", 0.6969, 0.0811, 0.0443], ["Se", 0.3674, 0.752, 0.9797], ["Se", 0.3652, 0.7508, 0.109], ["W", 0.8662, 0.4201, 0.0438], ["Se", 0.5329, 0.0846, 0.98], ["Se", 0.5325, 0.0832, 0.1094], ["W", 0.0328, 0.7509, 0.0444], ["Se", 0.6989, 0.4185, 0.9797], ["Se", 0.7016, 0.4187, 0.1099], ["W", 0.0338, 0.2498, 0.0442], ["Se", 0.6999, 0.9167, 0.9797], ["Se", 0.6985, 0.9174, 0.1099], ["O", 0.3592, 0.3018, 0.5719], ["O", 0.3396, 0.7568, 0.4605], ["Er", 0.9337, 0.5578, 0.8188], ["Er", 0.4946, 0.9243, 0.7554], ["O", 0.2415, 0.9808, 0.6353], ["Er", 0.7923, 0.6734, 0.3077], ["O", 0.3068, 0.4777, 0.4946], ["Mg", 0.8115, 0.028, 0.5622], ["Mg", 0.5429, 0.911, 0.5798], ["O", 0.157, 0.6887, 0.5467], ["Mg", 0.7247, 0.7009, 0.4477], ["Er", 0.7355, 0.9709, 0.676], ["Er", 0.2214, 0.4023, 0.8448], ["O", 0.9666, 0.0962, 0.5181], ["Er", 0.3248, 0.146, 0.4123], ["Mg", 0.3639, 0.1104, 0.6899], ["O", 0.5612, 0.4886, 0.7469], ["O", 0.7221, 0.1623, 0.3007], ["O", 0.8041, 0.6052, 0.8662], ["O", 0.3281, 0.9594, 0.7387], ["O", 0.4475, 0.369, 0.3989], ["Mg", 0.5877, 0.7633, 0.3485], ["O", 0.1372, 0.0936, 0.4449], ["N", 0.0104, 0.7045, 0.7588], ["N", 0.8927, 0.048, 0.3829], ["Er", 0.4237, 0.5323, 0.4238], ["O", 0.5779, 0.5768, 0.579], ["Er", 0.1444, 0.2885, 0.5343], ["O", 0.2949, 0.3746, 0.2613], ["N", 0.3816, 0.615, 0.3553], ["O", 0.9824, 0.7459, 0.2512], ["O", 0.6922, 0.316, 0.5631], ["Mg", 0.5631, 0.6605, 0.7425], ["Er", 0.5855, 0.0974, 0.3631], ["Er", 0.8576, 0.1224, 0.4542], ["O", 0.0373, 0.3286, 0.7061], ["N", 0.7838, 0.3988, 0.7742], ["O", 0.6655, 0.6495, 0.3753], ["Er", 0.1758, 0.9352, 0.311], ["O", 0.458, 0.2119, 0.488], ["Mg", 0.8616, 0.7944, 0.856], ["O", 0.9111, 0.8095, 0.4647], ["O", 0.1796, 0.931, 0.526], ["Mg", 0.0777, 0.0437, 0.643], ["O", 0.2021, 0.0408, 0.2358], ["Mg", 0.8927, 0.4549, 0.5802], ["O", 0.5498, 0.2594, 0.3377], ["N", 0.007, 0.5719, 0.4378], ["O", 0.0269, 0.9262, 0.8081], ["O", 0.1546, 0.6777, 0.6563], ["O", 0.6765, 0.7514, 0.6854], ["O", 0.2644, 0.2063, 0.6998], ["O", 0.6901, 0.8645, 0.5987], ["Mg", 0.4986, 0.7071, 0.6402], ["Er", 0.8735, 0.7975, 0.7383], ["O", 0.1553, 0.7121, 0.3242], ["Er", 0.3235, 0.7724, 0.3792], ["O", 0.4489, 0.2908, 0.8191], ["Er", 0.9348, 0.3863, 0.3904], ["Er", 0.145, 0.5432, 0.4891], ["O", 0.5653, 0.6978, 0.4705], ["O", 0.884, 0.4203, 0.2264], ["Er", 0.668, 0.4122, 0.4011], ["Er", 0.7702, 0.724, 0.6102], ["Mg", 0.0265, 0.5989, 0.264], ["Er", 0.4287, 0.3535, 0.3138], ["O", 0.6988, 0.5239, 0.4723], ["O", 0.8427, 0.6498, 0.6743], ["Mg", 0.9081, 0.6377, 0.4873], ["O", 0.046, 0.3244, 0.4455], ["Mg", 0.3849, 0.328, 0.7543], ["Er", 0.2238, 0.5268, 0.7283], ["O", 0.5483, 0.2402, 0.671], ["Er", 0.0146, 0.3559, 0.2043], ["Er", 0.5753, 0.4131, 0.5391], ["Mg", 0.215, 0.5951, 0.6009], ["Mg", 0.4651, 0.6208, 0.5349], ["O", 0.3456, 0.9807, 0.3708], ["N", 0.7247, 0.2439, 0.4228], ["N", 0.8383, 0.5069, 0.3376], ["Er", 0.6067, 0.5121, 0.8307], ["O", 0.0448, 0.3263, 0.3342], ["O", 0.8808, 0.621, 0.5641], ["Mg", 0.3129, 0.8589, 0.6678], ["O", 0.4138, 0.6957, 0.7641], ["Mg", 0.0268, 0.9622, 0.51], ["Mg", 0.2973, 0.3406, 0.6392], ["O", 0.9806, 0.1756, 0.8067], ["O", 0.45, 0.0041, 0.5521], ["Mg", 0.6909, 0.23, 0.6317], ["O", 0.9527, 0.0004, 0.7028], ["Mg", 0.0039, 0.6682, 0.3741], ["O", 0.1525, 0.5434, 0.2343], ["Mg", 0.9884, 0.2939, 0.6316], ["O", 0.8755, 0.9563, 0.8868], ["Er", 0.6211, 0.1661, 0.5022], ["O", 0.4329, 0.5349, 0.8585], ["Mg", 0.1632, 0.1822, 0.2611], ["Er", 0.8632, 0.0945, 0.3048], ["Mg", 0.9794, 0.9384, 0.4048], ["O", 0.2026, 0.216, 0.8783], ["Er", 0.3359, 0.1019, 0.5617], ["N", 0.508, 0.8933, 0.6703], ["Er", 0.2255, 0.4895, 0.2994], ["N", 0.2188, 0.1489, 0.3364], ["O", 0.3299, 0.5254, 0.6595], ["N", 0.0574, 0.4155, 0.5649], ["Mg", 0.5479, 0.8555, 0.4598], ["Er", 0.0773, 0.7852, 0.5928], ["O", 0.404, 0.7168, 0.5763], ["N", 0.7007, 0.7569, 0.8029], ["O", 0.7224, 0.0623, 0.7514], ["O", 0.7252, 0.8483, 0.2894], ["O", 0.8522, 0.4089, 0.6564], ["Er", 0.6955, 0.4307, 0.7058], ["Mg", 0.1572, 0.8848, 0.7767], ["Mg", 0.0882, 0.1924, 0.7356], ["Er", 0.8854, 0.2783, 0.7635], ["Mg", 0.4982, 0.7181, 0.8358], ["Er", 0.7194, 0.3552, 0.278], ["O", 0.251, 0.3757, 0.7684], ["N", 0.0958, 0.4882, 0.8119], ["O", 0.9877, 0.8233, 0.3518], ["O", 0.9959, 0.1776, 0.2383], ["O", 0.5493, 0.8956, 0.383], ["O", 0.1099, 0.2165, 0.6153], ["Mg", 0.0953, 0.2099, 0.3853], ["N", 0.6244, 0.4869, 0.2655], ["Er", 0.7622, 0.9758, 0.8247], ["N", 0.6747, 0.0078, 0.5055], ["Mg", 0.299, 0.8469, 0.515], ["O", 0.9703, 0.9014, 0.5906], ["N", 0.5517, 0.9132, 0.8441], ["Mg", 0.9798, 0.5969, 0.6929], ["Mg", 0.0405, 0.0717, 0.8502], ["O", 0.7988, 0.1388, 0.6218], ["H", 0.6866, 0.8322, 0.2552], ["H", 0.5838, 0.5061, 0.2336], ["H", 0.1797, 0.996, 0.2029], ["H", 0.9711, 0.7642, 0.2159], ["H", 0.1563, 0.5921, 0.8155], ["H", 0.5124, 0.9517, 0.8698], ["H", 0.2579, 0.2162, 0.9062], ["H", 0.3785, 0.238, 0.8435]]}, "definitions": "The barrier for holes is the channel's valence edge less the insulator's, and that for electrons is the insulator's conduction edge less the channel's. By our own rule, the glass's valence edge passes over one filled level for every 20 anions, which in oxides usually puts it 0.2 to 0.7 eV under the highest, and with nitrogen can put it further. Its conduction edge passes over up to as many empty levels that are spread over fewer than ten atoms.", "run_times": ["r²SCAN and HSE06 on the channel in our DFT code, 2 runs (3 to 12 atoms): 24 to 45 s each on 16 vCPUs (AMD EPYC, Intel Xeon).", "melt, quench and vibrations of the glass with PET-MAD, 6 runs (111 atoms): 1,550 to 1,617 s each on 4 vCPUs (AMD EPYC).", "r²SCAN relaxation of the glass in our DFT code, 6 runs (111 atoms): 179 to 303 s each on 16 vCPUs (AMD EPYC, Intel Xeon).", "levels of the glass in our DFT code, once with HSE06 and twice with dielectric-dependent PBE0, 6 runs (111 atoms): 250 to 359 s each on 16 vCPUs (AMD EPYC).", "melt and quench of the film with PET-MAD, 16 runs (144 atoms): 1,059 to 2,500 s each on 4 vCPUs (AMD EPYC, Intel Xeon).", "relaxation of the sheet on the film with PET-MAD and D3, 16 runs (180 atoms): 201 to 595 s each on 4 vCPUs (AMD EPYC, Intel Xeon).", "r²SCAN+rVV10 relaxation of the stack in our DFT code, 16 runs (180 atoms): 109 to 325 s each on 16 vCPUs (AMD EPYC, Intel Xeon)."]}